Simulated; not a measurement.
{"formula": "CaPbO3", "space_group": "Pnma", "property": "surface energy and band edges", "of": {"face": "(0 1 0)", "terminations": ["CaO, with O at 1.50 Å beneath it as cut", "O, with Pb at 0.54 Å beneath it as cut"]}, "method": {"name": "r²SCAN on a slab, with HSE06 for the band edges that are marked so", "program": "dft", "known_error": "In our tests on ten faces, ionisation energies were on average 0.4 eV off in HSE06 and 0.8 in r²SCAN, and up to 1.1 and 1.7 too low (MgO), and seven faces' affinities 0.3 and 0.4 eV off on average, and up to 0.9 and 1.2; the surface energy is untested."}, "notes": ["The band edges are the crystal's own, and leave out the face's states in the gap, which either side may hold.", "The cut breaks 17.9 Ca–O (2.34 to 2.95 Å) and 6.0 Pb–O (2.19 Å) bonds per nm², for the two new faces together.", "The slab's two sides differ, so its energy and stress are their means, and any pair of numbers is in the order of the terminations.", "The slab is bare and stoichiometric. A learned potential (PET-OMat) chose its cut and starting positions, from which r²SCAN relaxed it, with its middle held. A reconstruction may have been missed.", "The remaining notes are on the crystal's structure and ground state.", "A real form can lie above another if it is made at high pressure or temperature. DFT can also misrank two forms, as r²SCAN puts rutile above anatase, and hcp Co above bcc.", "The gap in r²SCAN is typically 20 to 30% too narrow, by our tests."], "structure": {"cell": {"a": 5.91, "b": 8.172, "c": 5.664}, "sites": [["Ca", "4c", 0.0607, 0.25, 0.4819], ["Pb", "4a", 0, 0, 0], ["O", "4c", 0.4406, 0.25, 0.6267], ["O", "8d", 0.1953, 0.5666, 0.6904]], "relaxed_in": "r²SCAN", "starting_structure": "a calculated one from the Materials Project", "slab": {"atoms": 60, "thickness_A": 24.5, "surface_cell": {"a": 5.66, "b": 5.91, "gamma": 90.0}}}, "values": {"mean_surface_energy_J_per_m2": 1.06, "ionisation_energy_eV": [5.33, 6.31], "electron_affinity_eV": [4.11, 5.09], "ionisation_energy_hse06_eV": [5.87, 6.7], "electron_affinity_hse06_eV": [4.16, 4.99], "filled_surface_states_above_valence_top_eV": 0.37, "empty_surface_states_below_conduction_bottom_eV": 0.43, "mean_tensile_surface_stress_averaged_over_directions_N_per_m": 0.4, "outer_atoms_move_out_from_slab_middle_A": [{"Ca": -0.28, "O": -0.05}, {"O": -0.11}]}, "ground_state": {"method": "r²SCAN", "program": "dft", "energy_above_hull_meV_per_atom": 17, "magnetic_order": "none"}, "notes_on_the_results": {"notes": ["The values leave out spin–orbit coupling, which takes the crystal's gap from 1.22 to 1.21 eV, and can move both band edges.", "The remaining notes are on the crystal's structure and ground state.", "The crystal lies 17 meV per atom above another structure of this formula, one from OQMD in space group R-3."]}, "run_times": {"this_property": ["The learned potential PET-OMat, first guess at the structure, which DFT may not use (20 atoms): 14 s on 4 vCPUs (AMD EPYC).", "The learned potential PET-OMat, screening and relaxations of candidate slabs, 4 runs (at most 128 atoms): from 2.2 min (1 face) to 12 min (14 faces) on 16 vCPUs (AMD EPYC), summing to 21 min.", "r²SCAN single point, 5 runs (cell with vacuum): from 13 s (40 atoms, 20 k-points) to 35 s (60 atoms, 20 k-points) on 16 vCPUs (AMD EPYC), summing to 2.1 min.", "r²SCAN single point, 9 runs: from 8 s (20 atoms, 60 k-points) to 58 s (40 atoms, 12 k-points, cell with vacuum) on 4 vCPUs, summing to 4.5 min.", "r²SCAN relaxation in a fixed cell, 4 runs (cell with vacuum): from 14 s (40 atoms, 9 k-points, 6 steps) to 51 s (60 atoms, 16 k-points, 5 steps) on 16 vCPUs (AMD EPYC), summing to 2.0 min.", "r²SCAN relaxation in a fixed cell, 2 runs (40 atoms, 6 k-points, cell with vacuum): 40 s (6 steps) and 59 s (5 steps) on 4 vCPUs.", "r²SCAN single point with band energies, 3 runs (60 atoms, cell with vacuum): from 48 s (12 k-points, bands at 22 k-points) to 82 s (20 k-points, bands at 22 k-points) on 16 vCPUs (AMD EPYC), summing to 3.3 min.", "r²SCAN single point with band energies, 2 runs (20 atoms, bands at 1 k-point): 11 s (36 k-points) and 18 s (64 k-points) on 4 vCPUs (Intel Xeon).", "HSE06 single point with band energies (20 atoms, 64 k-points, bands at 1 k-point): 30 s on 16 vCPUs (AMD EPYC).", "HSE06 single point, 3 runs (40 atoms, cell with vacuum): from 53 s (9 k-points) to 67 s (6 k-points) on 16 vCPUs, summing to 3.0 min.", "Together these used 9.0 vCPU-hours.", "These runs were for 3 cuts of its faces together."]}}